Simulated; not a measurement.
{"formula": "MgZnO2", "space_group": "P3m1", "property": "point defect", "of": {"defect": "Li on Zn's site"}, "method": {"name": "HSE06 supercell at one k-point, with the atoms held where r²SCAN left them after a search in PBEsol, and corrected for its size", "program": "VASP 6.6.1, with our DFT code for the band gap and the permittivities, and pydefect 0.10.1 for the correction", "known_error": "Only two deep acceptors' levels were checked, which were 0.06 and 0.13 eV deeper than measured; it binds localised holes less deeply than our study in r²SCAN, by up to 2 eV in the widest gaps."}, "notes": ["Charges from +1 to −1 were calculated, in a supercell of 72 atoms whose images lie 9.8 Å apart. There, at one mean-value k-point, away from Γ, VASP relaxed eight defect structures with PBEsol, and then, with r²SCAN, the best at each charge that the defect held. A relaxation stops, often at its first step in the second functional, once it is predicted to gain under 4 meV more in the first or 8 meV in the second, and that gain is counted. One that runs out of steps may have up to 50 meV left. The size correction (after Kumagai and Oba) uses a static permittivity of 7.0 to 7.5 by axis.", "Only the nearest neighbours are listed, so longer bonds may be left out.", "The remaining notes are on the crystal's structure and ground state.", "The gap of an oxide of Zn, Cd, In or tetravalent Sn in r²SCAN is often half the real one."], "caution": "Some of these results are doubtful; see the notes after them.", "values": {"host_band_gap_eV": 3.54, "stable_charges": [0, -1], "further_charges_may_be_stable": true, "transition_levels": [{"charges": "0/-1", "above_valence_band_eV": null, "below_conduction_band_eV": null}]}, "structure": {"cell": {"a": 3.261, "c": 5.128}, "sites": [["Mg", "1a", 0, 0, 0], ["Zn", "1b", "1/3", "2/3", 0.4939], ["O", "1a", 0, 0, 0.6131], ["O", "1b", "1/3", "2/3", 0.1078]], "relaxed_in": "r²SCAN", "starting_structure": "a calculated one from the Materials Project"}, "ground_state": {"method": "r²SCAN", "program": "our DFT code", "energy_above_hull_meV_per_atom": 53, "magnetic_order": "none"}, "notes_on_the_results": {"notes": ["VASP then ran HSE06 on two of the defect's structures and on the perfect cell, with the atoms held. Those are the states that were stable in r²SCAN or might become so, and the hybrid hasn't tested any other charge. The valence-band top is the perfect cell's highest level, moved by r²SCAN's step from its k-point to the true top, and the gap of 3.5 eV is HSE06's by our DFT code.", "As the Fermi level rises through the gap, the defect's charge goes from 0 to −1. (0/−1) isn't settled: at a charge of 0, the study in r²SCAN, with self-interaction taken out, traps its hole, and the hybrid binds it less than that study does, and by under 0.6 eV if at all, on a structure from that study. It isn't known whether the defect can turn positive.", "Counting from the valence-band top, the study from r²SCAN's energies, in the same gap, has (0/−1) at 1.01 eV. That study's energy at a charge of 0 isn't plain r²SCAN's, whose self-interaction tends to spread a carrier. The trapped hole's energy is taken from its orbital, as calculated in the same structure without that carrier.", "At a charge of −1, it has 4 O at 1.99 Å, where Zn had 4 O at 1.98 Å.", "With self-interaction taken out, the study in r²SCAN traps a hole 1.01 eV from the valence-band top, at a charge of 0. Methods can differ by half an eV or more on such a carrier, even on one structure.", "These further numbers aren't settled. A state at a charge of 0 isn't counted, since a carrier is bound less than in r²SCAN with its self-interaction taken out. If it is counted, then by HSE06's own states, at 0 and −1, (0/−1) lies 0.53 eV above the valence-band top.", "No starting structure put a second hole into the first one's distortion, so a state with two may lie lower than any here, which would deepen its level or add one.", "HSE06 often makes so wide a gap too narrow, by a few tenths of an eV or, in the widest, by over 2 eV, so levels may lie further from one edge or both than is given, and one just inside the true gap may be missed.", "Another form of this crystal is 3 meV per atom lower, so this one may be unstable to a distortion that this supercell can't hold."]}, "run_times": {"this_property": ["Our DFT code, r²SCAN single point (4 atoms, 240 k-points): 5 s on 4 vCPUs (AMD EPYC).", "Our DFT code, HSE06 single point (4 atoms, 240 k-points): 8 s on 16 vCPUs (AMD EPYC).", "Our DFT code, r²SCAN single point with band energies (4 atoms, 450 k-points, bands at 4 k-points): 6 s on 4 vCPUs (AMD EPYC).", "Our DFT code, r²SCAN DFPT Γ-point phonons, permittivity and Born charges with their ground state (4 atoms, 384 k-points, further k-points of its own for the field's response): 30 s on 4 vCPUs (Intel Xeon Platinum 8488C).", "pydefect, finite-size charge corrections, 11 runs: 2 to 3 s each on 4 vCPUs, summing to 24 s.", "Its runs, timed or not, include those on the perfect crystal, and the semilocal search for the defect's structures."]}}